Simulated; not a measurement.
{"formula": "Sc4Cu3Au", "space_group": "Pmmm", "property": "electric field gradients and quadrupole couplings", "method": {"name": "r²SCAN", "program": "dft", "known_error": "These runs use's own PAW data, which differ from the ground state's."}, "notes": ["The gradients are for atoms at rest. Vzz is the tensor's principal value of largest size. A coupling is the size of eQVzz/h, for the isotope's tabulated quadrupole moment Q (Stone, IAEA, INDC(NDS)-0833, 2021). A site's number counts its element's sites in the structure's order.", "Spin–orbit coupling is left out, which can move the gradients at and beside Au. In our tests it moved some heavy elements' by next to nothing, and Bi's in Bi₂Se₃ by over half."], "structure": {"cell": {"a": 3.301, "b": 4.628, "c": 9.224}, "sites": [["Sc", "1a", 0, 0, 0], ["Sc", "1c", 0, 0, 0.5], ["Sc", "2r", 0, 0.5, 0.2417], ["Cu", "1f", 0.5, 0.5, 0], ["Cu", "2s", 0.5, 0, 0.2463], ["Au", "1h", 0.5, 0.5, 0.5]], "relaxed_in": "r²SCAN", "starting_structure": "a calculated one from the Alexandria database"}, "values": {"sites": {"Sc1": {"Vzz_1e21_V_per_m2": -0.08, "asymmetry": 0.69, "isotope": "45Sc", "quadrupole_coupling_size_MHz": 0.404, "highest_NQR_line_MHz": 0.082}, "Sc2": {"Vzz_1e21_V_per_m2": 1.21, "asymmetry": 0.44, "isotope": "45Sc", "quadrupole_coupling_size_MHz": 6.45, "highest_NQR_line_MHz": 1.35}, "Sc3": {"Vzz_1e21_V_per_m2": 0.49, "asymmetry": 0.64, "isotope": "45Sc", "quadrupole_coupling_size_MHz": 2.61, "highest_NQR_line_MHz": 0.535}, "Cu1": {"Vzz_1e21_V_per_m2": 0.76, "asymmetry": 0.58, "isotope": "63Cu", "quadrupole_coupling_size_MHz": 4.06, "highest_NQR_line_MHz": 2.14}, "Cu2": {"Vzz_1e21_V_per_m2": -0.56, "asymmetry": 0.3, "isotope": "63Cu", "quadrupole_coupling_size_MHz": 2.96, "highest_NQR_line_MHz": 1.5}, "Au": {"Vzz_1e21_V_per_m2": 9.0, "asymmetry": 0.17, "Vzz_axis": "along a", "isotope": "197Au", "quadrupole_coupling_size_MHz": 119, "highest_NQR_line_MHz": 59.8}}}, "ground_state": {"method": "r²SCAN", "program": "dft", "energy_above_hull_meV_per_atom": 12, "magnetic_order": "none"}, "notes_on_the_results": {"notes": ["By Löwdin's projections in the DFT code, Au's d orbitals hold 9.57 electrons, and dxy + dx²−y² − (dxz + dyz)/2 − dz² is −0.01, with z along the axis of Vzz. These counts move charge from anions to cations, so they compare only between sites with like neighbours, and to about 0.03 electron. A positive imbalance makes Vzz more positive, but uneven p orbitals, which aren't counted, often outweigh it.", "The gradient at Au is less sure than the known error says. Those of linear gold(I) were 11 to 38% too small, and those of square-planar gold(III) up to 1.9 mm/s off, most of all where the measured one is near zero.", "At Sc1, Sc2, Sc3, Cu1 and Cu2, a coarser mesh of k-points may change the gradient by up to a quarter, or by 0.04 × 10²¹ V/m² where it is small."]}, "run_times": {"this_property": ["r²SCAN single point with electric field gradients (8 atoms, 2,808 k-points): 3.3 min on 4 vCPUs (Intel Xeon).", "r²SCAN single point with electric field gradients on a coarser k-mesh as a check (8 atoms, 1,260 k-points): 1.8 min on 4 vCPUs (Intel Xeon).", "r²SCAN single point (8 atoms, 616 k-points): 29 s on 4 vCPUs (AMD EPYC).", "Together these used 22 vCPU-minutes."]}}